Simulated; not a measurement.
{"formula": "V2SeS3", "space_group": "C2/m", "property": "orbital make-up of the electronic states", "method": {"name": "r²SCAN+rVV10, with Löwdin's projections of the states", "program": "our DFT code", "known_error": "In our tests on 61 crystals, our DFT code and VASP agreed within 0.05 eV on a centre and 1 point on a share nine times in ten, but another choice of orbitals often changes a share by 10 to 60% of itself, and typically moves a centre by 0.1 eV, or by 0.3 for an early metal's d and 0.7 for a metal's p."}, "notes": ["Our DFT code projects the states on free atoms' orbitals, made orthogonal by Löwdin's method, and our own script averages over energy, so counts and shares are approximate.", "A shell's centre is the mean energy of the middle 80% of its filled states, over all its element's atoms, and its marks are the means around their 10% and 90% points. Its count includes its share of the bonds, so a formally empty shell has one too.", "Energies are from the Fermi level, and states are counted down to −17 eV. A shell may have gaps between its marks, so its centre is a mean and needn't be a level. Weight in a distant band can pull a mark far out, and the centre too.", "Densities of states are of both spins, and are converged to about 5%, except beside narrow peaks and in dips. Those at the Fermi level are averaged over about 0.1 eV, so beside a steep edge they take in its tail.", "The rest of the states lies in shells that aren't named, such as most elements' outer s, or in no orbital, as between the atoms. Most metals' empty p shells aren't projected on, so their neighbours' counts and shares take in part of that weight.", "These states are calculated without spin–orbit coupling, which would split Se 4p.", "The remaining notes are on the crystal's structure and ground state.", "Without a U, r²SCAN+rVV10 can turn an insulating sulfide or selenide with moments into a metal, as r²SCAN did GaV₄S₈ in our tests, though most such metals had no gap in HSE06 either.", "r²SCAN+rVV10 can give a metal moments that are too large, or that the real one lacks, and can choose the wrong order."], "caution": "The crystal's structure or ground state is in some doubt; see the notes after the results.", "values": {"filled_shells": {"V 3d": {"electrons_per_atom": 3.7, "centre_eV": -2.86, "lower_mark_eV": -6.7, "upper_mark_eV": -0.6}, "Se 4p": {"electrons_per_atom": 4.4, "centre_eV": -3.09, "lower_mark_eV": -5.3, "upper_mark_eV": -1.2}, "S 3p": {"electrons_per_atom": 4.5, "centre_eV": -3.55, "lower_mark_eV": -5.4, "upper_mark_eV": -1.5}}, "states_at_the_fermi_level_per_eV_per_atom": 0.19, "mean_states_per_eV_per_atom_in_ranges_from_the_fermi_level": {"−1.5 to 0 eV": 0.42, "−0.3 to 0 eV": 0.19, "0 to 0.3 eV": 0.75, "0 to 1.5 eV": 0.73}, "shares_at_the_fermi_level_percent": {"V 3d": 73, "S 3p": 16, "Se 4p": 9, "the rest": 2}, "states_at_the_fermi_level_per_eV_per_atom_of_its_element": {"V 3d": 0.42, "Se 4p": 0.11, "S 3p": 0.061}}, "structure": {"cell": {"a": 15.304, "b": 3.262, "c": 11.476, "beta": 127.67}, "sites": [["V", "4i", 0.2517, 0, 0.3841], ["V", "4i", 0.2471, 0, 0.8819], ["Se", "4i", 0.377, 0, 0.8127], ["S", "4i", 0.1298, 0, 0.9435], ["S", "4i", 0.1302, 0, 0.445], ["S", "4i", 0.3621, 0, 0.3009]], "relaxed_in": "r²SCAN+rVV10", "starting_structure": "a calculated one from the Alexandria database"}, "ground_state": {"method": "r²SCAN+rVV10", "program": "our DFT code", "energy_above_hull_meV_per_atom": 61, "magnetic_order": "ferromagnetic", "kind_of_order_is_decided_in_this_method": false}, "notes_on_the_results": {"notes": ["Within 1.5 eV of the Fermi level the density of states, per eV and atom and averaged over about 0.1 eV, is highest (1.16) at +0.75 eV. It stays above half of that from +0.08 to +1.08 eV. Within 1.5 eV of the Fermi level it is lowest (0.16) at −0.10 eV.", "The remaining notes are on the crystal's structure and ground state.", "The magnetic order is undecided, since the lowest states are too close to rank with confidence."]}, "run_times": {"this_property": ["Our DFT code, r²SCAN+rVV10 single point with density of states (12 atoms, 11×11×11 k-mesh, 21×21×21 k-mesh for the density of states, spin-polarised): 6.4 min on 16 vCPUs (AMD EPYC)."]}}